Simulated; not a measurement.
{"formula": "Sm2Ti2O7", "space_group": "Fd-3m", "property": "orbital make-up of the electronic states", "method": {"name": "r²SCAN, with Löwdin's projections of the states", "program": "our DFT code", "known_error": "In our tests on 61 crystals, our DFT code and VASP agreed within 0.05 eV on a centre and 1 point on a share nine times in ten, but another choice of orbitals often changes a share by 10 to 60% of itself, and typically moves a centre by 0.1 eV, or by 0.3 for an early metal's d and 0.7 for a metal's p."}, "notes": ["Our DFT code projects the states on free atoms' orbitals, made orthogonal by Löwdin's method, and our own script averages over energy, so counts and shares are approximate.", "A shell's centre is the mean energy of the middle 80% of its filled states, over all its element's atoms, and its marks are the means around their 10% and 90% points. Its count includes its share of the bonds, so a formally empty shell has one too.", "What a shell has below the lowest energy that is counted, as in the 2s bands of N, O and F, is left out, so its count can be short.", "Energies are from the valence-band top, and states are counted down to −12 eV. A shell may have gaps between its marks, so its centre is a mean and needn't be a level. Weight in a distant band can pull a mark far out, and the centre too.", "The shares of the highest filled and the lowest empty state are means over any states that are degenerate with them. Those within 0.3 eV can differ, since a flatter band nearby can outweigh that state.", "The rest of the states lies in shells that aren't named, such as most elements' outer s, or in no orbital, as between the atoms. Most metals' empty p shells aren't projected on, so their neighbours' counts and shares take in part of that weight.", "The d shell of Sm is wide enough to take in part of the neighbours' states, so its weight in the filled states can be too high.", "The remaining notes are on the crystal's structure and ground state.", "A real form can lie above another if it is made at high pressure or temperature. DFT can also misrank two forms, as r²SCAN puts rutile above anatase, and hcp Co above bcc.", "Sm is calculated as trivalent, with its 4f electrons held in the core, so their moment and levels are left out. Its PAW file is pslibrary's, regenerated with an added f projector that was set by agreement with VASP.", "Sm's empty 4f level may really lie below the conduction band, and narrow the gap.", "The gap in r²SCAN is usually too narrow, unless a real 4f level lies inside it."], "values": {"filled_shells": {"Sm 5d": {"electrons_per_atom": 1.2, "centre_eV": -2.83, "lower_mark_eV": -4.0, "upper_mark_eV": -1.0}, "Ti 3d": {"electrons_per_atom": 1.9, "centre_eV": -3.0, "lower_mark_eV": -4.0, "upper_mark_eV": -1.2}, "O 2p": {"electrons_per_atom": 4.9, "centre_eV": -2.1, "lower_mark_eV": -3.8, "upper_mark_eV": -0.5}}, "shares_within_0.3_eV_of_the_valence_band_top_percent": {"O 2p": 95, "Sm 5d": 1, "Ti 3d": 1, "the rest": 2}, "shares_within_0.3_eV_of_the_conduction_band_bottom_percent": {"Ti 3d": 90, "O 2p": 7, "Sm 5d": 2, "the rest": 1}, "shares_of_the_highest_filled_state_percent": {"O 2p": 97, "Sm 5d": 2, "the rest": 1}, "shares_of_the_lowest_empty_state_percent": {"Ti 3d": 95, "O 2p": 2, "Sm 5d": 2, "the rest": 1}}, "structure": {"origin_choice": 2, "cell": {"a": 10.231}, "sites": [["Sm", "16c", 0, 0, 0], ["Ti", "16d", 0.5, 0.5, 0.5], ["O", "8a", 0.125, 0.125, 0.125], ["O", "48f", 0.4235, 0.125, 0.125]], "relaxed_in": "r²SCAN", "starting_structure": "a calculated one from the Materials Project"}, "ground_state": {"method": "r²SCAN", "program": "our DFT code", "energy_above_hull_meV_per_atom": 28, "magnetic_order_without_4f_moments": "none"}, "notes_on_the_results": {"notes": ["The remaining notes are on the crystal's structure and ground state.", "The crystal lies 28 meV per atom above another structure of this formula, one built by analogy with a form of Tm₂Ti₂O₇, in space group P2_1."]}, "run_times": {"this_property": ["Our DFT code, r²SCAN single point with density of states (22 atoms, 5×5×5 k-mesh, 10×10×10 k-mesh for the density of states): 15 s on 16 vCPUs (AMD EPYC)."]}}